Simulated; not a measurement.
{"reaction": "MnBr3 → MnBr2 + Br", "what": "Loss of Br from manganese tribromide as a radical, in the gas", "about": "Each species is calculated as one uncharged molecule in vacuum, in its lowest form found, whatever its form in a real solid, liquid or vapour. Molecules are chosen to fill series, and some have never been made.", "series": ["Loss of Br from MBr3 as a radical, in the gas", "Loss of X from MnX3 as a radical, in the gas", "Loss of Br from MnBrₙ as a radical, in the gas"], "method": {"program": "Our DFT code, in Gaussian basis sets, with all electrons and scalar relativity (X2C).", "structures": "Shapes, conformers and spins were searched with the learned potential OrbMol-v2. The lowest few of each spin were then relaxed in PBE0-D3(BJ), which also gave the harmonic vibrations. That used x2c-TZVPPall on C and H, and the energies' basis on other atoms.", "energies": "Single points on those structures, each with a search for lower electronic states, in x2c-TZVPPall (quadruple zeta from K on) with added diffuse functions, and with no counterpoise correction. Open shells are unrestricted, and so is a singlet where that lowers it. Each species has the spin that is lowest in ωB97M-V, which is the main method. ωB97M(2) is a double hybrid. Its second-order term can fail badly for a partly filled d shell, above all in the first row.", "CCSD(T)": "On restricted Hartree–Fock orbitals, in x2c-TZVPPall, plus MP2's change on going to x2c-QZVPPall with added diffuse functions. Hf to Hg instead have cc-pwCVTZ-PP and cc-pwCVQZ-PP, with core potentials. The valence is correlated, with any shells just under it, and the rest is frozen. It isn't extrapolated to a complete basis.", "ωB97M-V in PySCF": "A repeat in a second code, PySCF, on the same structures, in def2-TZVPPD, which has core potentials beyond Kr and otherwise no relativity.", "thermal_terms": "An ideal gas at 1 bar, of rigid rotors with PBE0-D3(BJ)'s unscaled harmonic vibrations. The entropy of modes under about 100 cm⁻¹ is damped by Grimme's formula. Only one conformer counts, so entropies and free energies of floppy molecules are rough. All the methods share these terms, and the spin–orbit shift.", "charges_and_bond_orders": "Intrinsic charges and spin populations come from our DFT code's own form of intrinsic atomic orbitals, and bond orders are Wiberg–Mayer indices in similar orbitals.", "spin_orbit_coupling": "Only degenerate radicals' first-order lowering is counted, from their PBE0 orbitals, or for a free atom from our DFT code's built-in PBE atom."}, "check_against_measurements": "On 30 measured transition metals' bond enthalpies (nearly all to F, Cl or methyl, and none of them to Zr or Hf), ωB97M-V is off by a mean of 18 kJ/mol (4.8%), and passes the marks that were set beforehand. Its changes between like molecules are 23% off, and 47 of the 49 clear ones have the right sign. The other methods' mean errors are PBE0-D3(BJ) 3.7%, r²SCAN-D4 6.2%, ωB97M(2) 5.3%, CCSD(T) 3.8% on 25. CCSD(T)'s leaves out 1 case with a free Cu atom or opposed spins, withheld by a rule made after this check showed that such values can be far off.", "check_of_the_search": "Of 139 random reactions that were searched again, with 2.5 times the effort and other random starts, 0 of 263 species and 2 of 32 saddles came out over 4 kJ/mol lower. The largest fall in a barrier was 41 kJ/mol (13%). The reaction enthalpies moved by a mean of 0.1 kJ/mol (0.04%). That leaves out 1 whose repeat hadn't ended.", "doubts": ["Some of these results are doubtful; see the notes after them."], "products_less_reactants": {"enthalpy_at_298_K_kJ_per_mol": {"ωB97M-V": 95.1, "PBE0-D3(BJ)": 121.5, "r²SCAN-D4": 167.2, "ωB97M(2)": 116.1, "CCSD(T)": 104.3, "ωB97M-V in PySCF": 88.6}, "agreement": "The 6 values agree on its sign. They span 79 kJ/mol, or 83% of ωB97M-V's.", "its_parts_kJ_per_mol": {"ωB97M-V electronic energy": 111.0, "spin–orbit shift": -15.4, "PBE0-D3(BJ) zero-point energy": -2.2, "heating to 298 K": 1.8}, "PBE0-D3(BJ)_entropy_at_298_K_J_per_mol_K": 105, "ωB97M-V_Gibbs_energy_at_1_bar_kJ_per_mol": {"298 K": 64, "500 K": 42, "700 K": 20}, "D3(BJ)_dispersion's_part_of_PBE0's_value_kJ_per_mol": 8.2}, "the_broken_bond_in_PBE0-D3(BJ)": {"ligand": "Br", "distances_Å": {"Mn–Br": 2.289}, "bond_order": 0.71, "relaxed_force_constant_N_per_m": 192, "ligand's_intrinsic_charge_e": -0.45, "ligand's_Bader_charge_e": -0.48, "electronic_energy_to_part_the_unrelaxed_fragments_kJ_per_mol": 206, "their_relaxation_afterwards_kJ_per_mol": {"the rest": -68, "the ligand": 0}}, "ceilings_on_the_rate": {"method": "A rough ceiling, as no path was searched: the equilibrium constant, times the rate at which the two products would rejoin if every collision of hard spheres 5 Å across did so, and at most kT/h. A barrier to rejoining, a change of spin or the need to line up makes the real rate lower, perhaps by powers of ten. It's the forward rate alone, in the high-pressure limit, so a small molecule at a reactor's pressure can be far slower, and a surface far faster. The rates aren't checked against measurements, and an error of 10 kJ/mol changes one 8-fold at 300 °C. The methods share their entropies, whose error can be tenfold too, and isn't in the spread.", "200 °C": {"log10_of_the_rate_per_s": {"ωB97M-V": 4.7, "PBE0-D3(BJ)": 1.8, "r²SCAN-D4": -3.2, "ωB97M(2)": 2.4, "CCSD(T)": 3.7}, "spread_across_methods_in_powers_of_ten": 8.0, "in_ωB97M-V": {"set_by": "the products' parting", "ΔH_kJ_per_mol": 95, "log10_of_the_prefactor_of_exp(−ΔH/RT)_per_s": 15.3}}, "300 °C": {"log10_of_the_rate_per_s": {"ωB97M-V": 6.6, "PBE0-D3(BJ)": 4.2, "r²SCAN-D4": 0.0, "ωB97M(2)": 4.7, "CCSD(T)": 5.7}, "spread_across_methods_in_powers_of_ten": 6.6, "in_ωB97M-V": {"set_by": "the products' parting", "ΔH_kJ_per_mol": 95, "log10_of_the_prefactor_of_exp(−ΔH/RT)_per_s": 15.3}}, "400 °C": {"log10_of_the_rate_per_s": {"ωB97M-V": 7.9, "PBE0-D3(BJ)": 5.8, "r²SCAN-D4": 2.3, "ωB97M(2)": 6.2, "CCSD(T)": 7.1}, "spread_across_methods_in_powers_of_ten": 5.6, "in_ωB97M-V": {"set_by": "the products' parting", "ΔH_kJ_per_mol": 95, "log10_of_the_prefactor_of_exp(−ΔH/RT)_per_s": 15.3}}}, "species": [{"species": "MnBr3", "name": "manganese tribromide", "formula": "Br3Mn", "spin": "quintet", "⟨S²⟩_in_ωB97M-V": 6.224, "spins_tried": ["singlet", "triplet", "quintet"], "starts_relaxed": {"by the learned potential": 30, "by DFT, until clearly higher": 15}, "in_PBE0-D3(BJ)": {"bonds_to_the_centre": [{"ligand": "Br", "count": 3, "distances_Å": {"Mn–Br": 2.289}, "bond_order": 0.71, "relaxed_force_constant_N_per_m": 192, "ligand's_intrinsic_charge_e": -0.45}], "angles_degrees": {"Br–Mn–Br": [108, 143]}, "centre's_charge_e": {"intrinsic": 1.25, "Bader": 1.37}, "centre's_intrinsic_spin_population": 4.2, "dipole_moment_D": 0.45, "highest_filled_level_eV": -8.35, "orbital_gap_eV": 2.58, "zero_point_energy_kJ_per_mol": 6.6, "entropy_at_298_K_J_per_mol_K": 382, "strongest_harmonic_infrared_bands_[cm⁻¹,km/mol]": [[328, 22], [385, 72]], "atoms_Å": "Mn 0.000 0.000 0.000; Br -0.411 -2.225 -0.348; Br -0.568 2.106 -0.695; Br 1.560 0.189 1.661"}}, {"species": "MnBr2", "name": "manganese dibromide", "formula": "Br2Mn", "spin": "sextet", "⟨S²⟩_in_ωB97M-V": 8.759, "spins_tried": ["doublet", "quartet", "sextet"], "starts_relaxed": {"by the learned potential": 22, "by DFT, until clearly higher": 10}, "in_PBE0-D3(BJ)": {"bonds_to_the_centre": [{"ligand": "Br", "count": 2, "distances_Å": {"Mn–Br": 2.317}, "bond_order": 0.63, "relaxed_force_constant_N_per_m": 193, "ligand's_intrinsic_charge_e": -0.62}], "angles_degrees": {"Br–Mn–Br": [180]}, "centre's_charge_e": {"intrinsic": 1.23, "Bader": 1.26}, "centre's_intrinsic_spin_population": 4.89, "dipole_moment_D": 0.0, "highest_filled_level_eV": -8.1, "orbital_gap_eV": 5.17, "zero_point_energy_kJ_per_mol": 4.3, "entropy_at_298_K_J_per_mol_K": 312, "strongest_harmonic_infrared_bands_[cm⁻¹,km/mol]": [[393, 107]], "atoms_Å": "Mn 0.000 0.000 0.000; Br 2.168 -0.196 0.795; Br -2.168 0.196 -0.795"}}, {"species": "Br", "name": "bromine atom", "formula": "Br", "smiles": "[Br]", "spin": "doublet", "⟨S²⟩_in_ωB97M-V": 0.752}], "notes_on_the_results": {"doubts": ["CCSD(T) is unsure for MnBr3, whose T1 diagnostic is 0.041."]}, "run_times": ["search over shapes, conformers and spins, with the learned potential OrbMol-v2, 2 runs (3 to 4 atoms): 14 to 27 s each on 4 vCPUs (AMD EPYC).", "PBE0-D3(BJ) relaxations and vibrations, in our DFT code, 3 runs (1 to 4 atoms): 7 to 9,319 s each on 4 vCPUs (AMD EPYC, Intel Xeon).", "single points in four functionals, with PBE0's charges and bond orders, in our DFT code, 3 runs (1 to 4 atoms): 12 to 291 s each on 4 vCPUs (AMD EPYC, Intel Xeon).", "CCSD(T) in a triple-zeta basis, and MP2 in a quadruple-zeta one, in our DFT code (4 atoms): 366 s on 16 vCPUs (AMD EPYC).", "CCSD(T) in a triple-zeta basis, and MP2 in a quadruple-zeta one, in our DFT code (3 atoms): 37 s on 8 vCPUs (AMD EPYC).", "CCSD(T) in a triple-zeta basis, and MP2 in a quadruple-zeta one, in our DFT code (1 atoms): 4 s on 4 vCPUs (AMD EPYC).", "PBE0-D3(BJ) single points of the two unrelaxed fragments, in our DFT code (3 atoms): 8 s on 4 vCPUs (AMD EPYC)."]}